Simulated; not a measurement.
{"formula": "Cu2AsSe4", "space_group": "P-42m", "property": "plasma frequency and Fermi velocity", "method": {"name": "r²SCAN", "program": "The DFT code and BoltzTraP2 26.3.1", "known_error": "In our tests on 28 metals, its plasma frequencies missed the measured ones by 13% in the median and were mostly too high, most of all in the magnets Fe and FeSn, at 1.7 and 2.6 times the measured."}, "notes": ["BoltzTraP2 interpolated the bands from 135 irreducible k-points. The sums over the Fermi surface are at 300 K, without spin–orbit coupling. The plasma frequency is Drude's, unscreened. All electrons are taken to have one mean free path λ, which isn't calculated. Correlations that make electrons heavier are left out."], "values": {"plasma_frequency_eV": 2.79, "rms_fermi_velocity_1e5_m_per_s": 2.93, "resistivity_times_mean_free_path_1e-16_ohm_m2": 20.0, "lowest_plasma_frequency_eV": 2.75, "highest_plasma_frequency_eV": 2.87, "resistivity_times_mean_free_path_along_best_axis_1e-16_ohm_m2": 18.9, "resistivity_times_mean_free_path_along_worst_axis_1e-16_ohm_m2": 20.6}, "structure": {"cell": {"a": 5.563, "c": 5.13}, "sites": [["Cu", "2e", 0.5, 0, 0], ["As", "1b", 0.5, 0.5, 0.5], ["Se", "4n", 0.2402, 0.2402, 0.2595]], "relaxed_in": "r²SCAN", "starting_structure": "a calculated one from the Alexandria database"}, "ground_state": {"method": "r²SCAN", "program": "dft", "energy_above_hull_meV_per_atom": 59, "magnetic_order": "none"}, "notes_on_the_results": {"notes": ["The plasma frequency is 2.75 eV in the ab plane and 2.87 along c, with a root mean square of 2.79. On their own k-mesh, these sums have 0.79 states per eV and atom at the Fermi level.", "The resistivity times λ is 20.6 × 10⁻¹⁶ Ω m² in the ab plane and 18.9 along c, with a harmonic mean of 20.0."]}, "run_times": {"this_property": ["r²SCAN single point with band energies, 2 runs (7 atoms, 288 k-points): 23 s (bands at 58 k-points) and 33 s (bands at 135 k-points) on 4 vCPUs (Intel Xeon).", "r²SCAN single point with band energies (7 atoms, 288 k-points, bands at 320 k-points): 23 s on 16 vCPUs (AMD EPYC).", "BoltzTraP2, band interpolation and Boltzmann transport, 2 runs (7 atoms, 5 bands): 3 s (58 irreducible k-points) and 3 s (135 irreducible k-points) on 4 vCPUs (AMD EPYC).", "Together these used 10 vCPU-minutes."]}}